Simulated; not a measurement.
{"series": "dissociative adsorption, as the face changes (reaction: Sb(CH₃)₃(g) → Sb(CH₃)₂* + CH₃*; crystal: InAs; cover of the other sites: none)", "what_changes": "the face", "about": "These values are gathered from the members' own records, and the series may have further members that aren't given here. A pair of members is compared in the methods that have both. The methods disagree on it if two put it in opposite orders, each by more than any stated margin, and it's otherwise too close to tell if one is within that margin. Signs are counted likewise. A percentage is null where the mean size is within the margin. Agreement between methods doesn't show that they're right.", "quantities": [{"quantity": "the barrier from the lowest earlier minimum on the surface to the saddle, in eV", "methods_and_checks": ["Plane-wave PAW DFT on slabs in the DFT code, with no zero-point terms. A learned potential proposed the structures, r²SCAN+rVV10 converged them, and any other method is a single point on those. This sort of step missed our check against measurements. Against 3 measured activation energies of hydrides' and HCl's sticking on Si(001) and Ge(001), with zero-point terms added and the lowest of our mechanisms for each, r²SCAN+rVV10 was off by 0.33 eV on average (98% of their mean size), and too low in each. On the same structures the error was 0.26 eV (77%) in HSE06-D3(BJ), 0.21 eV (62%) in rev-vdW-DF2, 0.19 eV (57%) in RPBE. An apparent activation energy of sticking is only a rough measure of the saddle's energy from the gas. RPBE has no dispersion term, so can put a state that dispersion binds, as it does a large adsorbed molecule, far too high. The methods' agreement is therefore also counted without it."], "members": [{"member": "(001)-β2(2×4), at the two atoms of one dimer (bare As and bare As)", "note": "Only a part of the step has a saddle."}, {"member": "(110), at two bonded surface atoms (bare In and bare As)", "note": "Its own record lists a doubt.", "r²SCAN+rVV10": 1.97, "HSE06-D3(BJ)": 2.08, "rev-vdW-DF2": 1.84, "RPBE": 1.88}, {"member": "(111)B-2×2, at two atoms of one trimer (bare As and bare As)", "note": "Its own record lists a doubt. ", "r²SCAN+rVV10": 2.43, "HSE06-D3(BJ)": 2.62, "rev-vdW-DF2": 2.51, "RPBE": 2.51}], "agreement": {"margin": 0.03, "all methods but RPBE": {"on_each_member's_sign": {"agree": 2, "disagree": 0}, "on_each_pair's_order": {"agree": 1, "disagree": 0}}, "all methods": {"on_each_member's_sign": {"agree": 2, "disagree": 0}, "on_each_pair's_order": {"agree": 1, "disagree": 0}}, "HSE06-D3(BJ) against r²SCAN+rVV10": {"on_each_member's_sign": {"agree": 2, "disagree": 0}, "on_each_pair's_order": {"agree": 1, "disagree": 0}, "mean_difference": 0.15, "mean_absolute_difference_as_percent_of_the_mean_size": 6.8, "mean_absolute_difference_in_changes_between_members_as_percent_of_their_mean_size": 17.4}, "rev-vdW-DF2 against r²SCAN+rVV10": {"on_each_member's_sign": {"agree": 2, "disagree": 0}, "on_each_pair's_order": {"agree": 1, "disagree": 0}, "mean_difference": -0.025, "mean_absolute_difference_as_percent_of_the_mean_size": 4.8, "mean_absolute_difference_in_changes_between_members_as_percent_of_their_mean_size": 45.7}, "RPBE against r²SCAN+rVV10": {"on_each_member's_sign": {"agree": 2, "disagree": 0}, "on_each_pair's_order": {"agree": 1, "disagree": 0}, "mean_difference": -0.005, "mean_absolute_difference_as_percent_of_the_mean_size": 3.9, "mean_absolute_difference_in_changes_between_members_as_percent_of_their_mean_size": 37.0}}}, {"quantity": "the largest rise on the whole way from the reactants to the products, any desorption included, in eV", "methods_and_checks": ["Plane-wave PAW DFT on slabs in the DFT code, with no zero-point terms. A learned potential proposed the structures, r²SCAN+rVV10 converged them, and any other method is a single point on those. This sort of step missed our check against measurements. Against 3 measured activation energies of hydrides' and HCl's sticking on Si(001) and Ge(001), with zero-point terms added and the lowest of our mechanisms for each, r²SCAN+rVV10 was off by 0.33 eV on average (98% of their mean size), and too low in each. On the same structures the error was 0.26 eV (77%) in HSE06-D3(BJ), 0.21 eV (62%) in rev-vdW-DF2, 0.19 eV (57%) in RPBE. An apparent activation energy of sticking is only a rough measure of the saddle's energy from the gas. RPBE has no dispersion term, so can put a state that dispersion binds, as it does a large adsorbed molecule, far too high. The methods' agreement is therefore also counted without it."], "members": [{"member": "(001)-β2(2×4), at the two atoms of one dimer (bare As and bare As)", "note": "Only a part of the step has a saddle."}, {"member": "(110), at two bonded surface atoms (bare In and bare As)", "note": "Its own record lists a doubt.", "r²SCAN+rVV10": 1.97, "HSE06-D3(BJ)": 2.08, "rev-vdW-DF2": 1.84, "RPBE": 1.88}, {"member": "(111)B-2×2, at two atoms of one trimer (bare As and bare As)", "note": "Its own record lists a doubt. ", "r²SCAN+rVV10": 2.43, "HSE06-D3(BJ)": 2.62, "rev-vdW-DF2": 2.51, "RPBE": 2.76}], "agreement": {"margin": 0.03, "all methods but RPBE": {"on_each_member's_sign": {"agree": 2, "disagree": 0}, "on_each_pair's_order": {"agree": 1, "disagree": 0}}, "all methods": {"on_each_member's_sign": {"agree": 2, "disagree": 0}, "on_each_pair's_order": {"agree": 1, "disagree": 0}}, "HSE06-D3(BJ) against r²SCAN+rVV10": {"on_each_member's_sign": {"agree": 2, "disagree": 0}, "on_each_pair's_order": {"agree": 1, "disagree": 0}, "mean_difference": 0.15, "mean_absolute_difference_as_percent_of_the_mean_size": 6.8, "mean_absolute_difference_in_changes_between_members_as_percent_of_their_mean_size": 17.4}, "rev-vdW-DF2 against r²SCAN+rVV10": {"on_each_member's_sign": {"agree": 2, "disagree": 0}, "on_each_pair's_order": {"agree": 1, "disagree": 0}, "mean_difference": -0.025, "mean_absolute_difference_as_percent_of_the_mean_size": 4.8, "mean_absolute_difference_in_changes_between_members_as_percent_of_their_mean_size": 45.7}, "RPBE against r²SCAN+rVV10": {"on_each_member's_sign": {"agree": 2, "disagree": 0}, "on_each_pair's_order": {"agree": 1, "disagree": 0}, "mean_difference": 0.12, "mean_absolute_difference_as_percent_of_the_mean_size": 9.5, "mean_absolute_difference_in_changes_between_members_as_percent_of_their_mean_size": 91.3}}}, {"quantity": "the saddle's energy from the gas, in eV", "methods_and_checks": ["Plane-wave PAW DFT on slabs in the DFT code, with no zero-point terms. A learned potential proposed the structures, r²SCAN+rVV10 converged them, and any other method is a single point on those. This sort of step missed our check against measurements. Against 3 measured activation energies of hydrides' and HCl's sticking on Si(001) and Ge(001), with zero-point terms added and the lowest of our mechanisms for each, r²SCAN+rVV10 was off by 0.33 eV on average (98% of their mean size), and too low in each. On the same structures the error was 0.26 eV (77%) in HSE06-D3(BJ), 0.21 eV (62%) in rev-vdW-DF2, 0.19 eV (57%) in RPBE. An apparent activation energy of sticking is only a rough measure of the saddle's energy from the gas. RPBE has no dispersion term, so can put a state that dispersion binds, as it does a large adsorbed molecule, far too high. The methods' agreement is therefore also counted without it."], "members": [{"member": "(001)-β2(2×4), at the two atoms of one dimer (bare As and bare As)", "note": "Only a part of the step has a saddle."}, {"member": "(110), at two bonded surface atoms (bare In and bare As)", "note": "Its own record lists a doubt.", "r²SCAN+rVV10": 0.94, "HSE06-D3(BJ)": 0.79, "rev-vdW-DF2": 1.01, "RPBE": 1.75}, {"member": "(111)B-2×2, at two atoms of one trimer (bare As and bare As)", "note": "Its own record lists a doubt. ", "r²SCAN+rVV10": 1.85, "HSE06-D3(BJ)": 1.75, "rev-vdW-DF2": 2.0, "RPBE": 2.76}], "agreement": {"margin": 0.03, "all methods but RPBE": {"on_each_member's_sign": {"agree": 2, "disagree": 0}, "on_each_pair's_order": {"agree": 1, "disagree": 0}}, "all methods": {"on_each_member's_sign": {"agree": 2, "disagree": 0}, "on_each_pair's_order": {"agree": 1, "disagree": 0}}, "HSE06-D3(BJ) against r²SCAN+rVV10": {"on_each_member's_sign": {"agree": 2, "disagree": 0}, "on_each_pair's_order": {"agree": 1, "disagree": 0}, "mean_difference": -0.125, "mean_absolute_difference_as_percent_of_the_mean_size": 9.0, "mean_absolute_difference_in_changes_between_members_as_percent_of_their_mean_size": 5.5}, "rev-vdW-DF2 against r²SCAN+rVV10": {"on_each_member's_sign": {"agree": 2, "disagree": 0}, "on_each_pair's_order": {"agree": 1, "disagree": 0}, "mean_difference": 0.11, "mean_absolute_difference_as_percent_of_the_mean_size": 7.9, "mean_absolute_difference_in_changes_between_members_as_percent_of_their_mean_size": 8.8}, "RPBE against r²SCAN+rVV10": {"on_each_member's_sign": {"agree": 2, "disagree": 0}, "on_each_pair's_order": {"agree": 1, "disagree": 0}, "mean_difference": 0.86, "mean_absolute_difference_as_percent_of_the_mean_size": 61.6, "mean_absolute_difference_in_changes_between_members_as_percent_of_their_mean_size": 11.0}}}, {"quantity": "the adsorption energy, in eV", "methods_and_checks": ["Plane-wave PAW DFT on slabs in the DFT code, with no zero-point terms. A learned potential proposed the structures, r²SCAN+rVV10 converged them, and any other method is a single point on those. This sort of step missed our check against measurements. Against 3 measured activation energies of hydrides' and HCl's sticking on Si(001) and Ge(001), with zero-point terms added and the lowest of our mechanisms for each, r²SCAN+rVV10 was off by 0.33 eV on average (98% of their mean size), and too low in each. On the same structures the error was 0.26 eV (77%) in HSE06-D3(BJ), 0.21 eV (62%) in rev-vdW-DF2, 0.19 eV (57%) in RPBE. An apparent activation energy of sticking is only a rough measure of the saddle's energy from the gas. RPBE has no dispersion term, so can put a state that dispersion binds, as it does a large adsorbed molecule, far too high. The methods' agreement is therefore also counted without it."], "members": [{"member": "(001)-β2(2×4), at the two atoms of one dimer (bare As and bare As)", "note": "Its own record lists a doubt. ", "r²SCAN+rVV10": -1.07, "HSE06-D3(BJ)": -1.38, "rev-vdW-DF2": -0.86, "RPBE": -0.1}, {"member": "(110), at two bonded surface atoms (bare In and bare As)", "note": "Its own record lists a doubt.", "r²SCAN+rVV10": -1.03, "HSE06-D3(BJ)": -1.29, "rev-vdW-DF2": -0.83, "RPBE": -0.13}, {"member": "(111)B-2×2, at two atoms of one trimer (bare As and bare As)", "note": "Its own record lists a doubt. ", "r²SCAN+rVV10": -0.58, "HSE06-D3(BJ)": -0.86, "rev-vdW-DF2": -0.51, "RPBE": 0.25}], "agreement": {"margin": 0.03, "all methods but RPBE": {"on_each_member's_sign": {"agree": 3, "disagree": 0}, "on_each_pair's_order": {"agree": 2, "disagree": 0, "too_close_to_tell": 1}}, "all methods": {"on_each_member's_sign": {"agree": 2, "disagree": 1}, "on_each_pair's_order": {"agree": 2, "disagree": 0, "too_close_to_tell": 1}}, "HSE06-D3(BJ) against r²SCAN+rVV10": {"on_each_member's_sign": {"agree": 3, "disagree": 0}, "on_each_pair's_order": {"agree": 3, "disagree": 0}, "mean_difference": -0.283, "mean_absolute_difference_as_percent_of_the_mean_size": 31.7, "mean_absolute_difference_in_changes_between_members_as_percent_of_their_mean_size": 10.2}, "rev-vdW-DF2 against r²SCAN+rVV10": {"on_each_member's_sign": {"agree": 3, "disagree": 0}, "on_each_pair's_order": {"agree": 2, "disagree": 0, "too_close_to_tell": 1}, "mean_difference": 0.16, "mean_absolute_difference_as_percent_of_the_mean_size": 17.9, "mean_absolute_difference_in_changes_between_members_as_percent_of_their_mean_size": 28.6}, "RPBE against r²SCAN+rVV10": {"on_each_member's_sign": {"agree": 2, "disagree": 1}, "on_each_pair's_order": {"agree": 2, "disagree": 0, "too_close_to_tell": 1}, "mean_difference": 0.9, "mean_absolute_difference_as_percent_of_the_mean_size": 100.7, "mean_absolute_difference_in_changes_between_members_as_percent_of_their_mean_size": 28.6}}}, {"quantity": "the reaction energy, in eV", "methods_and_checks": ["Plane-wave PAW DFT on slabs in the DFT code, with no zero-point terms. A learned potential proposed the structures, r²SCAN+rVV10 converged them, and any other method is a single point on those. This sort of step missed our check against measurements. Against 3 measured activation energies of hydrides' and HCl's sticking on Si(001) and Ge(001), with zero-point terms added and the lowest of our mechanisms for each, r²SCAN+rVV10 was off by 0.33 eV on average (98% of their mean size), and too low in each. On the same structures the error was 0.26 eV (77%) in HSE06-D3(BJ), 0.21 eV (62%) in rev-vdW-DF2, 0.19 eV (57%) in RPBE. An apparent activation energy of sticking is only a rough measure of the saddle's energy from the gas. RPBE has no dispersion term, so can put a state that dispersion binds, as it does a large adsorbed molecule, far too high. The methods' agreement is therefore also counted without it."], "members": [{"member": "(001)-β2(2×4), at the two atoms of one dimer (bare As and bare As)", "note": "Its own record lists a doubt. ", "r²SCAN+rVV10": -1.01, "HSE06-D3(BJ)": -1.36, "rev-vdW-DF2": -0.78, "RPBE": 0.21}, {"member": "(110), at two bonded surface atoms (bare In and bare As)", "note": "Its own record lists a doubt.", "r²SCAN+rVV10": -1.12, "HSE06-D3(BJ)": -1.44, "rev-vdW-DF2": -0.94, "RPBE": -0.08}, {"member": "(111)B-2×2, at two atoms of one trimer (bare As and bare As)", "note": "Its own record lists a doubt. ", "r²SCAN+rVV10": -0.73, "HSE06-D3(BJ)": -1.08, "rev-vdW-DF2": -0.62, "RPBE": 0.28}], "agreement": {"margin": 0.03, "all methods but RPBE": {"on_each_member's_sign": {"agree": 3, "disagree": 0}, "on_each_pair's_order": {"agree": 3, "disagree": 0}}, "all methods": {"on_each_member's_sign": {"agree": 1, "disagree": 2}, "on_each_pair's_order": {"agree": 3, "disagree": 0}}, "HSE06-D3(BJ) against r²SCAN+rVV10": {"on_each_member's_sign": {"agree": 3, "disagree": 0}, "on_each_pair's_order": {"agree": 3, "disagree": 0}, "mean_difference": -0.34, "mean_absolute_difference_as_percent_of_the_mean_size": 35.7, "mean_absolute_difference_in_changes_between_members_as_percent_of_their_mean_size": 7.7}, "rev-vdW-DF2 against r²SCAN+rVV10": {"on_each_member's_sign": {"agree": 3, "disagree": 0}, "on_each_pair's_order": {"agree": 3, "disagree": 0}, "mean_difference": 0.173, "mean_absolute_difference_as_percent_of_the_mean_size": 18.2, "mean_absolute_difference_in_changes_between_members_as_percent_of_their_mean_size": 30.8}, "RPBE against r²SCAN+rVV10": {"on_each_member's_sign": {"agree": 1, "disagree": 2}, "on_each_pair's_order": {"agree": 3, "disagree": 0}, "mean_difference": 1.09, "mean_absolute_difference_as_percent_of_the_mean_size": 114.3, "mean_absolute_difference_in_changes_between_members_as_percent_of_their_mean_size": 53.8}}}]}